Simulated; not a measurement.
{"formula": "La3AgSiS7", "space_group": "P6_3", "property": "point defect", "of": {"defect": "Zr on La's site"}, "method": {"name": "HSE06 supercell at one k-point, with the atoms held where r²SCAN left them after a search in PBEsol, and corrected for its size", "program": "VASP 6.6.1, with our DFT code for the band gap and the permittivities, and pydefect 0.10.1 for the correction"}, "notes": ["Charges from +1 to −1 were calculated, in a supercell of 48 atoms whose images lie 10.5 Å apart. There, at one mean-value k-point, away from Γ, VASP relaxed twelve defect structures with PBEsol, and then, with r²SCAN, the best at each charge that the defect held. A relaxation stops, often at its first step in the second functional, once it is predicted to gain under 4 meV more in the first or 8 meV in the second, and that gain is counted. One that runs out of steps may have up to 50 meV left. The size correction (after Kumagai and Oba) uses a static permittivity of 14.9 to 15.6 by axis.", "VASP then ran HSE06 on four of the defect's structures and on the perfect cell, with the atoms held. Those are the states that were stable in r²SCAN or might become so, with any other spin that lay lowest in PBEsol but that neither of the two could hold, and the hybrid hasn't tested any other charge. The valence-band top is the perfect cell's highest level, moved by r²SCAN's step from its k-point to the true top, and the gap of 2.8 eV is HSE06's by our DFT code.", "Where Zr has a partly filled d or f shell, its levels are less sure, since its structures and spins come from semilocal functionals, and a hybrid too can misplace such a shell. Much of the conduction-band bottom lies on La, whose 4f levels r²SCAN misplaces, so the defect's levels are less sure than usual.", "Only the nearest neighbours are listed, so longer bonds may be left out.", "The remaining notes are on the crystal's structure and ground state.", "r²SCAN puts Cu's and Ag's filled d levels too high, so such a compound's gap is typically 0.6 to 1.1 eV too narrow, and can close."], "caution": "Some of these results are doubtful; see the notes after them.", "structure": {"cell": {"a": 10.497, "c": 5.817}, "sites": [["Ag", "2a", 0, 0, 0], ["La", "6c", 0.121, 0.3596, 0.0363], ["Si", "2b", "1/3", "2/3", 0.6251], ["S", "2b", "1/3", "2/3", 0.2638], ["S", "6c", 0.0868, 0.2637, 0.5243], ["S", "6c", 0.1194, 0.5935, 0.7659]], "relaxed_in": "r²SCAN", "starting_structure": "a measured one from the Crystallography Open Database"}, "values": {"host_band_gap_eV": 2.8, "stable_charges": [1, 0], "further_charges_may_be_stable": true, "transition_levels": [{"charges": "+1/0", "above_valence_band_eV": 2.14, "below_conduction_band_eV": 0.65}]}, "ground_state": {"method": "r²SCAN", "program": "our DFT code", "energy_above_hull_meV_per_atom": 0, "magnetic_order": "none"}, "notes_on_the_results": {"notes": ["As the Fermi level rises through the gap, the defect's charge goes from +1 to 0. (+1/0) lies 2.14 eV above the valence-band top and 0.65 eV below the conduction-band bottom. No negative state was found to be stable in the gap (but no starting structure put a second electron into the first one's distortion).", "Counting from the valence-band top, the study from r²SCAN's energies, in the same gap, has (+1/0) at 2.11 eV. That study's energy at a charge of 0 isn't plain r²SCAN's, whose self-interaction tends to spread a carrier. The trapped electron's energy is taken from its orbital, as calculated in the same structure without that carrier.", "At a charge of +1, it has 8 S at 2.60 to 3.23 Å and 1 Ag at 3.18 Å, where La had 8 S at 2.92 to 3.15 Å and 1 Ag at 3.33 Å. At a charge of 0, with one unpaired electron and 89% of the atoms' spin on one Zr, it has 8 S at 2.75 to 3.12 Å and 1 Ag at 3.27 Å, where La had 8 S at 2.92 to 3.15 Å and 1 Ag at 3.33 Å.", "With self-interaction taken out, the study in r²SCAN traps an electron 0.69 eV from the conduction-band bottom, at a charge of 0. Methods can differ by half an eV or more on such a carrier, even on one structure.", "HSE06 often makes so wide a gap too narrow, by a few tenths of an eV or, in the widest, by over 2 eV, so levels may lie further from one edge or both than is given, and one just inside the true gap may be missed."], "on_the_method": {"known_error": "Twenty donors' levels were 0.13 eV from measured ones on average, but the eight deeper than 0.1 eV were 0.3 off and the worst 1.2."}}, "run_times": {"this_property": ["Our DFT code, r²SCAN single point (24 atoms, 36 k-points): 22 s on 4 vCPUs (AMD EPYC).", "Our DFT code, HSE06 single point with band energies (24 atoms, 36 k-points, bands at 2 k-points): 3.0 min on 32 vCPUs (AMD EPYC).", "Our DFT code, r²SCAN single point with band energies (24 atoms, 45 k-points, bands at 4 k-points): 31 s on 4 vCPUs (AMD EPYC).", "Our DFT code, r²SCAN DFPT Γ-point phonons, permittivity and Born charges with their ground state (24 atoms, 45 k-points, further k-points of its own for the field's response): 2.6 min on 16 vCPUs (AMD EPYC).", "pydefect, finite-size charge corrections, 19 runs: 2 to 4 s each on 4 vCPUs, summing to 45 s.", "Its runs, timed or not, include those on the perfect crystal, and the semilocal search for the defect's structures."]}}